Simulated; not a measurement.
{"formula": "TiO2", "space_group": "I4_1/amd", "property": "point defect", "of": {"defect": "interstitial N"}, "method": {"name": "HSE06 supercell at one k-point, with the atoms relaxed from where r²SCAN left them after a search in PBEsol, and corrected for its size, with r²SCAN's changes of energy in a larger supercell of 144 atoms", "program": "VASP 6.6.1, with our DFT code for the band gap and the permittivities, and pydefect 0.10.1 for the correction", "known_error": "This sort of defect wasn't checked systematically, but donors' levels deeper than 0.1 eV were 0.3 eV from measured ones on average, and anion vacancies' 0.5 eV; those tests had no larger supercell and no relaxation in the hybrid. This method failed a later check on impurities of many sorts, though it would have passed without the cases in Ge. It missed 11 of 52 measured levels, and we allowed at most a fifth. With each missed one put at a band edge, it was off by 17% of the gap on average, and a guess of mid-gap by 24%. That leaves out 54 more, which it hadn't settled or hadn't been run for. Of the 33 in hosts other than Ge it missed 2, and was off by 9%, against that guess's 24%."}, "notes": ["Charges from +5 to −3 were calculated, in a supercell of 72 atoms whose images lie 9.6 Å apart. There, at one mean-value k-point, away from Γ, VASP relaxed 35 defect structures with PBEsol, and then, with r²SCAN, the best at each charge that the defect held. A relaxation stops, often at its first step in the second functional, once it is predicted to gain under 4 meV more in the first or 8 meV in the second, and that gain is counted. One that runs out of steps may have up to 50 meV left. The size correction (after Kumagai and Oba) uses a static permittivity of 27 to 57 by axis.", "Each charge's spin was chosen at a k-point that splits degenerate levels, and in PBEsol unless another came close there, so a higher one may be the true one. Only its likeliest places were calculated, so a lower one may have been missed. Only the nearest neighbours are listed, so longer bonds may be left out.", "In such a compound of Ti, HSE06's gap may be too wide as well as too narrow, and the levels' depths err with it.", "The remaining notes are on the crystal's structure and ground state.", "The gap in r²SCAN is typically 20 to 30% too narrow, by our tests."], "caution": "Some of these results are doubtful; see the notes after them.", "values": {"host_band_gap_eV": 3.67, "stable_charges": null, "transition_levels": [{"charges": "+5/+3", "above_valence_band_eV": 1.58, "below_conduction_band_eV": 2.09}, {"charges": "+3/+2", "above_valence_band_eV": 2.38, "below_conduction_band_eV": 1.29}, {"charges": "+2/-1", "above_valence_band_eV": null, "below_conduction_band_eV": null}]}, "structure": {"origin_choice": 2, "cell": {"a": 3.778, "c": 9.583}, "sites": [["Ti", "4a", 0, 0.75, 0.125], ["O", "8e", 0, 0.25, 0.0823]], "relaxed_in": "r²SCAN", "starting_structure": "a measured one from the Crystallography Open Database"}, "ground_state": {"method": "r²SCAN", "program": "our DFT code", "energy_above_hull_meV_per_atom": 0, "magnetic_order": "none"}, "notes_on_the_results": {"notes": ["VASP then relaxed the perfect cell and nine of the defect's structures in HSE06, on the same lattice. The perfect cell's atoms moved by up to 0.01 Å, which gained 0.03 eV, and the defect's structures were given the same moves beforehand. The valence-band top is the perfect cell's highest level, moved by r²SCAN's step from its k-point to the true top. The gap of 3.67 eV is HSE06's by our DFT code on r²SCAN's structure, plus the 0.03 eV by which relaxing widened it at the cell's k-point.", "The study in r²SCAN has these doubts. The closed shell at a charge of +1 came out unstable beside a stable open one, from whose structure it wasn't started. So a lower form or spin of it may have been missed, and its energy and levels aren't settled. The hybrid started only from its structures, so a level beside a charge of +1 isn't settled here either.", "With r²SCAN, VASP also relaxed the states that are stable or nearly so in a larger supercell, of 144 atoms whose images lie 12.2 Å apart, and corrected them likewise. That changed their energies by +0.40 eV at +5, +0.28 eV at +4, +0.07 eV at +3, +0.02 eV at +2, +0.08 eV at +1, −0.03 eV at 0 and −0.02 eV at −1. HSE06 wasn't run in that cell, and its energies at those charges are given the same changes. A still larger cell might move a level by up to as much again, either way.", "As the Fermi level rises through the gap, the defect's charge seems to go from +5 to +3, then +2, then −1. (+5/+3) lies 1.58 eV above the valence-band top and 2.09 eV below the conduction-band bottom. It takes more than one electron at once (negative U), and there the charge +4 lies 0.22 eV higher. (+3/+2) lies 2.38 eV above the valence-band top and 1.29 eV below the conduction-band bottom. (+2/−1) isn't settled, and came out 2.40 eV above the valence-band top and 1.27 eV below the conduction-band bottom. It takes more than one electron at once (negative U), and there the charge +1 lies 0.64 eV higher and 0 lies 0.30 eV higher.", "Counting from the valence-band top, the study from r²SCAN's energies, in HSE06's gap of 3.64 eV on r²SCAN's structure, has (+5/+3) at 1.29 eV; (+3/+2) at 2.17 eV; (+2/−1) at 2.19 eV. Not all of that study's levels are settled.", "At a charge of −1, it has 1 O at 1.45 Å, and one O atom has moved 0.8 Å away from it. At a charge of +2, with one unpaired electron and 68% of the atoms' spin on one N, it has 2 O at 1.37 Å. At a charge of +3, it has 2 O at 1.26 Å. At a charge of +5, it has 3 O at 1.24 to 1.27 Å, and 2 O atoms have moved 0.8 Å towards it.", "At a charge of +1 it can rearrange, but the best such structure that was found misses being stable by 0.64 eV where it comes nearest: it has 2 O at 1.46 Å.", "The defect's own relaxation in HSE06 gained 0.08 eV at +5, 0.06 eV at +4, 0.05 eV at +3, 0.03 eV at +2, 0.03 eV at +1, 0.02 eV at 0, 0.02 eV at −1, 0.04 eV at −2 and 0.06 eV at −3.", "The following capture's numbers are only for information, and aren't settled, since one of its two states isn't counted as stable. At a charge of +5 the defect can capture an electron from the conduction-band bottom, which frees 1.87 eV. The atoms then move, by 2.1 amu^½ Å in mass-weighted distance, and give 1.43 eV to phonons, so the emission peaks at 0.44 eV. Of that relaxation, 0.29 eV is the correction for the cell's size, mostly for the ions' polarisation beyond it. The motion and its forces are only those within the cell. By the forces that set off that motion, the phonons' mean energy is 87 meV, and so the Huang–Rhys factor is 16. That makes the band 0.83 eV wide at half its height in the cold, and 0.86 eV at 300 K. The two states' parabolas cross 0.03 eV up, which is the classical barrier to capture without light. Any error in HSE06's gap passes into these energies. This capture is at the level (+5/+4), 1.80 eV above the valence-band top and 1.87 eV below the conduction-band bottom. That isn't among the levels above, since the state at a charge of +4 misses being stable by 0.22 eV where it comes nearest. In that state, with one unpaired electron and 47% of the atoms' spin on one N, it has 3 O at 1.32 Å, and 2 O atoms have moved 0.7 Å towards it.", "At a charge of +5 the correction for the cell's size is 1.2 eV. It takes the charge as a point, and hasn't been tested here at so high a charge, so what rests on that state is less sure than usual.", "This defect has no settled list of stable charges in r²SCAN, HSE06 or DD-RSH-CAM, so the functionals aren't compared on those, or on whether it has donor or acceptor levels. Of the levels that can be compared, (+5/+3) differs most: r²SCAN, HSE06 and DD-RSH-CAM put it 35%, 43% and 45% of the way up their gaps, and differ by 10% of the gap. Levels that aren't settled in r²SCAN, HSE06 or DD-RSH-CAM are left out of this comparison, and the functionals may differ more on those. These results aren't independent: each hybrid starts from r²SCAN's structures and spins and tries no other charge, and r²SCAN takes HSE06's band edges.", "Across a series of dopants between the atoms in this crystal, r²SCAN, HSE06 and DD-RSH-CAM mostly agree on the trend of the levels that all three give as values. Among 14 dopants, 55 pairs of those levels have the same charges and lie at least 5% of the gap apart in some functional, and all three put 48 of these pairs in the same order. That leaves out any level that one of them doesn't settle, on which they may agree less. On whether a dopant can turn positive, negative, both or neither anywhere in the gap, they agree for 9 of the 9 whose stable charges all three give."]}, "run_times": {"this_property": ["Our DFT code, r²SCAN single point (6 atoms, 147 k-points): 3 s on 4 vCPUs (AMD EPYC).", "Our DFT code, HSE06 single point with band energies (6 atoms, 147 k-points, bands at 5 k-points): 23 s on 16 vCPUs (AMD EPYC).", "Our DFT code, r²SCAN single point with band energies (6 atoms, 243 k-points, bands at 4 k-points): 7 s on 4 vCPUs (AMD EPYC).", "Our DFT code, r²SCAN DFPT Γ-point phonons, permittivity and Born charges with their ground state (6 atoms, 200 k-points, further k-points of its own for the field's response): 23 s on 4 vCPUs (Intel Xeon).", "pydefect, finite-size charge corrections, 57 runs: 2 to 3 s each on 4 vCPUs, summing to 2.0 min.", "Its runs, timed or not, include those on the perfect crystal, and the semilocal search for the defect's structures."]}}